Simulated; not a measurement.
{"formula": "In5Ti2Cl12", "space_group": "C2/m", "property": "electric field gradients and quadrupole couplings", "method": {"name": "r²SCAN+U+rVV10 (U = 1.4 eV on Ti)", "program": "dft", "known_error": "In our tests on 74 crystals, none a known magnet or with a U, 83 quadrupole couplings lay typically 10% from the measured ones, but small ones can be far off, and in four salts with nearly degenerate d orbitals Fe's Mössbauer splittings were mostly 1.6 to 3 times too large."}, "notes": ["The gradients are for atoms at rest. Vzz is the tensor's principal value of largest size. A coupling is the size of eQVzz/h, for the isotope's tabulated quadrupole moment Q (Stone, IAEA, INDC(NDS)-0833, 2021). A site's number counts its element's sites in the structure's order.", "Spin–orbit coupling is left out, which can move the gradients at and beside In. In our tests it moved some heavy elements' by next to nothing, and Bi's in Bi₂Se₃ by over half.", "The gradients are those of the magnetic state, whose order, uneven filling of the orbitals or slight distortion can give a site a gradient or an asymmetry that the structure's symmetry forbids. Where it makes a site's atoms differ, the largest is given. An NQR line leaves out the hyperfine field of that order, which would split it.", "The remaining notes are on the crystal's structure and ground state.", "In our tests on five chlorides and bromides, the gap in r²SCAN with a U was up to 1.5 eV too narrow.", "r²SCAN+U+rVV10 can choose the wrong magnetic order, or give one to a crystal that really has none.", "A U can give moments to a compound with one d electron that really has none, as it does the metal SrVO₃, and VO₂, whose ions really pair."], "caution": "The crystal's structure or ground state is in some doubt; see the notes after the results.", "values": {"sites": {"In1": {"Vzz_1e21_V_per_m2": 6.19, "asymmetry": 0.55, "isotope": "115In", "quadrupole_coupling_size_MHz": 116, "highest_NQR_line_MHz": 18.8}, "In2": {"Vzz_1e21_V_per_m2": -3.46, "asymmetry": 0.71, "isotope": "115In", "quadrupole_coupling_size_MHz": 64.6, "highest_NQR_line_MHz": 10.3}, "In3": {"Vzz_1e21_V_per_m2": 1.38, "asymmetry": 0.76, "isotope": "115In", "quadrupole_coupling_size_MHz": 25.8, "highest_NQR_line_MHz": 4.09}, "Ti": {"Vzz_1e21_V_per_m2": 2.64, "asymmetry": 0.18, "isotope": "49Ti", "quadrupole_coupling_size_MHz": 15.8, "highest_NQR_line_MHz": 3.37}, "Cl1": {"Vzz_1e21_V_per_m2": -9.52, "asymmetry": 0.27, "Vzz_axis": "along a", "isotope": "35Cl", "quadrupole_coupling_size_MHz": 18.8, "highest_NQR_line_MHz": 9.52}, "Cl2": {"Vzz_1e21_V_per_m2": -5.35, "asymmetry": 0.35, "Vzz_axis": "at 84° to its shortest bond (to Ti)", "isotope": "35Cl", "quadrupole_coupling_size_MHz": 10.6, "highest_NQR_line_MHz": 5.4}, "Cl3": {"Vzz_1e21_V_per_m2": 5.38, "asymmetry": 0.51, "Vzz_axis": "at 13° to its shortest bond (to Ti)", "isotope": "35Cl", "quadrupole_coupling_size_MHz": 10.6, "highest_NQR_line_MHz": 5.53}, "Cl4": {"Vzz_1e21_V_per_m2": 9.55, "asymmetry": 0.47, "Vzz_axis": "towards a neighbouring In", "isotope": "35Cl", "quadrupole_coupling_size_MHz": 18.9, "highest_NQR_line_MHz": 9.77}}}, "structure": {"cell": {"a": 15.644, "b": 7.279, "c": 8.769, "beta": 92.74}, "sites": [["In", "2a", 0, 0, 0], ["In", "4i", 0.2879, 0, 0.1954], ["In", "4i", 0.2715, 0, 0.7563], ["Ti", "4h", 0, 0.2593, 0.5], ["Cl", "4i", -0.021, 0, 0.3136], ["Cl", "4i", 0.5145, 0, 0.6984], ["Cl", "8j", 0.1473, 0.2493, 0.4714], ["Cl", "8j", 0.1302, 0.2479, 0.0221]], "relaxed_in": "r²SCAN+U+rVV10 (U = 1.4 eV on Ti)", "starting_structure": "a calculated one from the Alexandria database"}, "ground_state": {"method": "r²SCAN+U+rVV10", "program": "dft", "energy_above_hull_meV_per_atom": 54, "magnetic_order": "antiferromagnetic"}, "notes_on_the_results": {"notes": ["By Löwdin's projections, Cl1's p orbital along the axis of Vzz holds 1.91 electrons, and the two across it 1.77 each on average; Cl3's p orbital along the axis of Vzz holds 1.74 electrons, and the two across it 1.84 each on average; Cl4's p orbital along the axis of Vzz holds 1.69 electrons, and the two across it 1.87 each on average. These counts move charge from anions to cations, so they compare only between sites with like neighbours, and to about 0.03 electron. In our tests an imbalance of under 0.2 electron followed the gradient poorly.", "The remaining notes are on the crystal's structure and ground state.", "The crystal's relaxation moved far from the starting structure.", "The electrons with a U may settle in several states, and this is the lowest that a search found in this cell."]}, "run_times": {"this_property": ["r²SCAN+U+rVV10 single point with electric field gradients (38 atoms, 120 k-points, spin-polarised): 6.5 min on 16 vCPUs (Intel Xeon).", "r²SCAN+U+rVV10 single point (38 atoms, 120 k-points, spin-polarised): 3.6 min on 32 vCPUs (Intel Xeon).", "Together these used 3.6 vCPU-hours."]}}